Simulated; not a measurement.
{"material": "amorphous Hf₀.₈Si₀.₂O₁.₄₅N₀.₃₆ on monolayer MoTe₂", "family": "amorphous insulators on monolayer channels", "design": {"channel": "MoTe2", "host": "Hf", "guest": "Si", "share": 0.2, "nitrogen": 0.2}, "what": "one periodic stack of amorphous Hf₀.₈Si₀.₂O₁.₄₅N₀.₃₆ and monolayer MoTe₂, with two interfaces", "formula": "Hf40Mo12H8N18O77Si10Te24", "method": "A stack is periodic, with one perfect trigonal prismatic sheet of 12 formula units between the two faces of a film of the insulator. The film was melted and quenched alone by the learned potential PET-MAD, with every mass set to 25 u, and four hydrogens on each face, which extra anions balance (two H₂O in an oxide). Restraints kept it within 21 Å, the anions apart, and each hydrogen on an anion near its face. That potential, with D3's dispersion, laid the sheet on the film and set the stack's height. Then r²SCAN+rVV10 relaxed its atoms for up to about eight steps at Γ, and r²SCAN at one other k-point lined up the sheet and the film's middle by the potentials at their atoms. The insulator's edges are medians over 6 cells of the glass alone, which PET-MAD quenched and r²SCAN relaxed. They are from PBE0 with 1/ε∞ of exact exchange, in one snapshot of PET-MAD's zero-point and 300 K vibrations. The sheet is cut from the 2H crystal, as r²SCAN+rVV10 relaxes that. Its edges are the free sheet's in HSE06, each moved as spin–orbit coupling moves r²SCAN's. The code is our DFT code, but for the crystal, the spin–orbit shifts and the glass's ε∞, which are VASP's.", "check_against_measurements": {"summary": "This method failed its check, against 20 barriers for holes by photoemission on MoS₂ and WS₂ of one or more layers. A change of insulator was 1.31 eV off (root mean square), where 0.5 was allowed and predicting no change gives 1.28. The values were 1.0 eV off, and the worst, one each of TiO₂ and ZnO, 2.5 eV. Three changes of channel on silica were 0.95 eV off, against 0.57. Six conduction edges by internal photoemission were from 0.4 eV too low to 1.4 eV too high. These figures are from before hydrogen was tethered to the anions in the melt. The channel's gap, which the barrier for electrons subtracts, is unchecked, as are the density, the permittivity and the bonds.", "properties": {}}, "caveats": ["The barriers rest on the dipoles of the film's faces, which the potential and the assumed amount of hydrogen set, and the standard errors leave that out. The potential feels no long-range field, and nothing keeps a film unpolarised. So a stack's barriers are for the film's middle, between faces whose own can differ by 2 eV. An insulator that is grown on a sheet may meet it quite differently, and its screening of the sheet's gap isn't included.", "A stack has a gap if r²SCAN gives it over 0.3 eV at its one k-point. The others are averaged in, and the mean is unsound if they are the majority.", "By our own rule, a cell is partly crystallised if its cations' strongest Bragg peak is over half a perfect crystal's. Glassy ones have 0.15 to 0.4 of it, and some lie between.", "The hybrid's gaps of these glasses can miss those of real films by about 2 eV either way. Silica's is 9.9 eV against a measured 8.9 (Afanas'ev and Stesmans, 2000).", "The quick quench leaves defects in some films, such as molecules of water, or silicon with under four anions."], "this_stack": {"electron_barrier_ev": 1.582, "hole_barrier_ev": 2.333, "r2scan_gap_at_one_k_point_ev": 1.517}, "mean_of_all_stacks": {"electron_barrier_ev": 1.583, "hole_barrier_ev": 2.334, "percent_with_a_gap": 100.0}, "partly_crystallised": false, "strongest_bragg_peak_of_the_cations": 0.17, "closest_pair_across_without_hydrogen": {"atoms": "Te–O", "angstrom": 2.83}, "hydrogens_on_no_anion": 0, "oxygens_with_two_or_more_hydrogens": 0, "silicons_with_under_four_anions": 0, "quench_ps": 14.1, "structure_from_learned_potential": {"lattice_angstrom": [[12.271, 0.0, 0.0], [-6.135, 10.627, 0.0], [0.0, 0.0, 25.735]], "sites_fractional": [["Mo", 0.1794, 0.651, 0.0773], ["Te", 0.8453, 0.3175, 0.0081], ["Te", 0.8446, 0.316, 0.1475], ["Mo", 0.3469, 0.9868, 0.0758], ["Te", 0.011, 0.6501, 0.0083], ["Te", 0.0114, 0.6502, 0.1467], ["Mo", 0.1787, 0.1506, 0.0765], ["Te", 0.8459, 0.8176, 0.0081], ["Te", 0.8453, 0.818, 0.1477], ["Mo", 0.3441, 0.4823, 0.0768], ["Te", 0.0116, 0.1512, 0.0072], ["Te", 0.014, 0.1519, 0.1471], ["Mo", 0.5138, 0.8183, 0.0763], ["Te", 0.1781, 0.4836, 0.0076], ["Te", 0.1791, 0.4842, 0.1474], ["Mo", 0.512, 0.3174, 0.0767], ["Te", 0.1775, 0.9825, 0.0068], ["Te", 0.1809, 0.9858, 0.1467], ["Mo", 0.6796, 0.6504, 0.0775], ["Te", 0.3454, 0.3167, 0.0067], ["Te", 0.3446, 0.3156, 0.1464], ["Mo", 0.8466, 0.985, 0.0777], ["Te", 0.5123, 0.6495, 0.0073], ["Te", 0.5109, 0.6493, 0.1457], ["Mo", 0.6785, 0.1509, 0.0775], ["Te", 0.3456, 0.8173, 0.0071], ["Te", 0.3494, 0.8222, 0.1442], ["Mo", 0.8435, 0.4826, 0.0779], ["Te", 0.5139, 0.1522, 0.0066], ["Te", 0.5116, 0.1507, 0.1467], ["Mo", 0.0121, 0.8184, 0.0779], ["Te", 0.6789, 0.4839, 0.0074], ["Te", 0.677, 0.4827, 0.1476], ["Mo", 0.0123, 0.3176, 0.0776], ["Te", 0.6801, 0.9845, 0.008], ["Te", 0.6782, 0.9841, 0.1472], ["Hf", 0.453, 0.5308, 0.7478], ["N", 0.4884, 0.5836, 0.6653], ["Hf", 0.0548, 0.625, 0.2718], ["Hf", 0.0325, 0.1038, 0.3178], ["O", 0.2795, 0.3802, 0.4799], ["Hf", 0.0809, 0.8351, 0.7229], ["O", 0.7319, 0.7434, 0.3818], ["O", 0.2285, 0.5645, 0.4355], ["Hf", 0.2673, 0.8445, 0.4909], ["Hf", 0.6156, 0.9994, 0.6864], ["O", 0.7538, 0.0854, 0.5115], ["O", 0.2155, 0.9673, 0.4989], ["O", 0.7931, 0.6682, 0.4725], ["O", 0.4556, 0.2284, 0.8862], ["O", 0.8957, 0.4723, 0.5131], ["O", 0.5711, 0.4613, 0.7202], ["Hf", 0.5083, 0.6258, 0.2744], ["O", 0.4583, 0.9475, 0.7275], ["O", 0.8088, 0.0857, 0.6801], ["Hf", 0.1318, 0.2722, 0.5419], ["O", 0.0557, 0.3916, 0.5257], ["O", 0.8964, 0.0674, 0.8423], ["O", 0.7783, 0.5032, 0.3922], ["Hf", 0.5912, 0.491, 0.6417], ["O", 0.5105, 0.6468, 0.3495], ["O", 0.6088, 0.2187, 0.4363], ["O", 0.6709, 0.361, 0.7751], ["O", 0.2119, 0.7904, 0.7412], ["O", 0.2673, 0.5551, 0.3398], ["Hf", 0.6364, 0.5264, 0.4292], ["O", 0.5142, 0.2996, 0.6356], ["O", 0.6851, 0.6776, 0.2706], ["O", 0.6236, 0.8794, 0.5578], ["O", 0.5088, 0.5736, 0.4615], ["O", 0.4681, 0.9866, 0.482], ["Hf", 0.2222, 0.1822, 0.706], ["Hf", 0.3876, 0.2926, 0.321], ["Hf", 0.7854, 0.3399, 0.3976], ["O", 0.5912, 0.0696, 0.6204], ["O", 0.6714, 0.8497, 0.692], ["O", 0.4655, 0.7682, 0.2551], ["Hf", 0.5691, 0.0067, 0.5456], ["O", 0.7926, 0.8753, 0.6105], ["Si", 0.6866, 0.8365, 0.7555], ["O", 0.7328, 0.4595, 0.6026], ["N", 0.2771, 0.3902, 0.5869], ["Si", 0.5348, 0.3574, 0.7668], ["Hf", 0.0873, 0.3867, 0.333], ["O", 0.4559, 0.1143, 0.3513], ["Si", 0.7552, 0.3125, 0.7448], ["Hf", 0.5791, 0.7417, 0.6186], ["N", 0.3986, 0.6476, 0.5739], ["N", 0.4477, 0.4028, 0.8057], ["O", 0.0097, 0.4536, 0.2847], ["O", 0.0379, 0.8794, 0.7897], ["O", 0.8805, 0.4239, 0.7159], ["O", 0.4738, 0.4179, 0.3834], ["O", 0.8769, 0.0944, 0.2645], ["O", 0.9669, 0.8491, 0.6651], ["O", 0.6715, 0.032, 0.3925], ["O", 0.2169, 0.7074, 0.2353], ["O", 0.1997, 0.1552, 0.5378], ["Si", 0.5283, 0.8965, 0.2894], ["Hf", 0.0295, 0.0281, 0.8188], ["N", 0.5085, 0.2599, 0.275], ["Hf", 0.3537, 0.0228, 0.7492], ["Hf", 0.9966, 0.4986, 0.6566], ["O", 0.0546, 0.2072, 0.462], ["O", 0.5854, 0.5828, 0.5725], ["Hf", 0.4198, 0.5163, 0.535], ["O", 0.7452, 0.9089, 0.4483], ["Hf", 0.6155, 0.8242, 0.3887], ["O", 0.3003, 0.3728, 0.7034], ["N", 0.9254, 0.2133, 0.3601], ["Si", 0.5764, 0.2619, 0.4939], ["O", 0.911, 0.6491, 0.3005], ["O", 0.9345, 0.9436, 0.5054], ["Hf", 0.335, 0.2133, 0.8332], ["O", 0.9838, 0.6603, 0.6692], ["Hf", 0.4961, 0.023, 0.404], ["Hf", 0.6522, 0.27, 0.6212], ["O", 0.449, 0.7352, 0.4224], ["Si", 0.1962, 0.265, 0.4378], ["N", 0.1323, 0.694, 0.34], ["N", 0.6512, 0.223, 0.5417], ["N", 0.5769, 0.0481, 0.275], ["Hf", 0.0742, 0.5279, 0.4758], ["O", 0.6705, 0.21, 0.6989], ["N", 0.2187, 0.6447, 0.6387], ["Hf", 0.7926, 0.5499, 0.5318], ["O", 0.8566, 0.2694, 0.454], ["O", 0.3702, 0.858, 0.5627], ["Si", 0.8943, 0.707, 0.6381], ["O", 0.657, 0.9472, 0.7758], ["O", 0.6518, 0.08, 0.8828], ["O", 0.1926, 0.665, 0.5315], ["Si", 0.5622, 0.1704, 0.3032], ["O", 0.9498, 0.0179, 0.39], ["O", 0.0935, 0.7007, 0.4521], ["O", 0.9502, 0.9297, 0.2865], ["Hf", 0.7569, 0.0894, 0.8252], ["O", 0.4837, 0.8274, 0.653], ["Hf", 0.2929, 0.4972, 0.6486], ["O", 0.5942, 0.6991, 0.7758], ["O", 0.3341, 0.6084, 0.7338], ["Hf", 0.8796, 0.9508, 0.679], ["Hf", 0.375, 0.5299, 0.4025], ["N", 0.2172, 0.0061, 0.7019], ["Hf", 0.2839, 0.7119, 0.3775], ["N", 0.9467, 0.1667, 0.5741], ["Hf", 0.8766, 0.8495, 0.4389], ["N", 0.4204, 0.2063, 0.755], ["O", 0.4479, 0.8652, 0.3444], ["O", 0.089, 0.4037, 0.6696], ["N", 0.3957, 0.4331, 0.2737], ["O", 0.8742, 0.3416, 0.6147], ["Hf", 0.87, 0.1131, 0.4285], ["O", 0.11, 0.2826, 0.2856], ["N", 0.0457, 0.1223, 0.6764], ["O", 0.2127, 0.1507, 0.321], ["O", 0.7536, 0.6489, 0.6601], ["O", 0.962, 0.7993, 0.3839], ["Hf", 0.966, 0.2222, 0.6498], ["O", 0.9082, 0.7002, 0.5768], ["O", 0.4234, 0.1865, 0.5029], ["Si", 0.2974, 0.7048, 0.5796], ["Hf", 0.8573, 0.2771, 0.5335], ["O", 0.7978, 0.2395, 0.7851], ["Hf", 0.822, 0.9778, 0.546], ["O", 0.2169, 0.3425, 0.3846], ["O", 0.1669, 0.1643, 0.7782], ["O", 0.6614, 0.904, 0.3124], ["O", 0.3148, 0.875, 0.4155], ["O", 0.2446, 0.1637, 0.4388], ["Si", 0.2715, 0.1179, 0.4961], ["O", 0.3063, 0.0146, 0.8245], ["Hf", 0.8419, 0.7631, 0.3141], ["N", 0.6287, 0.4187, 0.4895], ["Hf", 0.7589, 0.112, 0.3164], ["O", 0.9785, 0.4757, 0.4023], ["N", 0.7136, 0.2523, 0.3293], ["N", 0.1597, 0.1061, 0.8743], ["Hf", 0.9826, 0.6484, 0.3851], ["Hf", 0.3294, 0.7495, 0.7023], ["O", 0.8402, 0.9002, 0.7565], ["H", 0.84, 0.0135, 0.2476], ["H", 0.2998, 0.7235, 0.2457], ["H", 0.3048, 0.4004, 0.2616], ["H", 0.5575, 0.3222, 0.2465], ["H", 0.4825, 0.1683, 0.8925], ["H", 0.1584, 0.0907, 0.913], ["H", 0.6415, 0.0522, 0.9184], ["H", 0.2292, 0.9524, 0.8406]]}, "structure_after_r2scan": {"lattice_angstrom": [[12.271, 0.0, 0.0], [-6.135, 10.627, 0.0], [0.0, 0.0, 25.735]], "sites_fractional": [["Mo", 0.1928, 0.6225, 0.0765], ["Te", 0.8542, 0.2892, 0.0065], ["Te", 0.8518, 0.2875, 0.1487], ["Mo", 0.3502, 0.9535, 0.0751], ["Te", 0.0193, 0.6214, 0.0093], ["Te", 0.0191, 0.6213, 0.1436], ["Mo", 0.1916, 0.1223, 0.0765], ["Te", 0.8545, 0.7898, 0.0064], ["Te", 0.8555, 0.7905, 0.1481], ["Mo", 0.3472, 0.4503, 0.0775], ["Te", 0.0209, 0.1247, 0.0091], ["Te", 0.0228, 0.1236, 0.1456], ["Mo", 0.5241, 0.7938, 0.0751], ["Te", 0.1865, 0.4551, 0.0062], ["Te", 0.1874, 0.4578, 0.1491], ["Mo", 0.5204, 0.2954, 0.0765], ["Te", 0.1862, 0.9558, 0.0052], ["Te", 0.1895, 0.9567, 0.1475], ["Mo", 0.6929, 0.6224, 0.0774], ["Te", 0.3529, 0.2903, 0.0059], ["Te", 0.3525, 0.2878, 0.1478], ["Mo", 0.8514, 0.9528, 0.0771], ["Te", 0.5206, 0.6195, 0.0087], ["Te", 0.52, 0.6226, 0.1446], ["Mo", 0.6914, 0.1225, 0.0768], ["Te", 0.3552, 0.7892, 0.005], ["Te", 0.3595, 0.7931, 0.1436], ["Mo", 0.8463, 0.4491, 0.0772], ["Te", 0.5218, 0.1251, 0.0082], ["Te", 0.5195, 0.1232, 0.1444], ["Mo", 0.0212, 0.7948, 0.0769], ["Te", 0.6873, 0.4566, 0.0057], ["Te", 0.6859, 0.4553, 0.1484], ["Mo", 0.0209, 0.2951, 0.078], ["Te", 0.6903, 0.9572, 0.0058], ["Te", 0.687, 0.9553, 0.1472], ["Hf", 0.4499, 0.5385, 0.7479], ["N", 0.4861, 0.5904, 0.6652], ["Hf", 0.0557, 0.6362, 0.271], ["Hf", 0.0287, 0.1108, 0.3183], ["O", 0.2773, 0.3866, 0.4804], ["Hf", 0.0776, 0.8402, 0.7244], ["O", 0.7307, 0.7501, 0.3825], ["O", 0.2238, 0.5675, 0.4337], ["Hf", 0.2674, 0.8517, 0.4899], ["Hf", 0.6143, 0.0055, 0.6862], ["O", 0.7522, 0.0924, 0.5114], ["O", 0.2152, 0.9739, 0.498], ["O", 0.7917, 0.6748, 0.4735], ["O", 0.4552, 0.2339, 0.8835], ["O", 0.8947, 0.4802, 0.5134], ["O", 0.5701, 0.4694, 0.7202], ["Hf", 0.5052, 0.6283, 0.2746], ["O", 0.4573, 0.9555, 0.7268], ["O", 0.8086, 0.093, 0.68], ["Hf", 0.1297, 0.2776, 0.5425], ["O", 0.0551, 0.3988, 0.5255], ["O", 0.8909, 0.071, 0.8424], ["O", 0.7741, 0.5096, 0.3912], ["Hf", 0.5875, 0.4966, 0.6419], ["O", 0.5114, 0.6527, 0.3501], ["O", 0.6053, 0.2253, 0.4364], ["O", 0.6648, 0.3639, 0.7754], ["O", 0.2121, 0.8006, 0.741], ["O", 0.271, 0.5629, 0.3383], ["Hf", 0.6346, 0.5336, 0.4294], ["O", 0.5122, 0.3053, 0.6354], ["O", 0.682, 0.6815, 0.272], ["O", 0.6222, 0.8864, 0.5583], ["O", 0.5071, 0.5799, 0.4618], ["O", 0.4676, 0.9932, 0.4813], ["Hf", 0.2226, 0.1911, 0.7061], ["Hf", 0.3846, 0.2943, 0.3224], ["Hf", 0.781, 0.3474, 0.3981], ["O", 0.5908, 0.0763, 0.6202], ["O", 0.6724, 0.8563, 0.6916], ["O", 0.4663, 0.7727, 0.2561], ["Hf", 0.5672, 0.0133, 0.5454], ["O", 0.7941, 0.8839, 0.6099], ["Si", 0.687, 0.8437, 0.7552], ["O", 0.7312, 0.4659, 0.6033], ["N", 0.2764, 0.397, 0.5871], ["Si", 0.5306, 0.3638, 0.7663], ["Hf", 0.0871, 0.3967, 0.332], ["O", 0.4528, 0.1207, 0.3514], ["Si", 0.7499, 0.315, 0.746], ["Hf", 0.5811, 0.7496, 0.6185], ["N", 0.3982, 0.6552, 0.5746], ["N", 0.4452, 0.4091, 0.8052], ["O", 0.0151, 0.4648, 0.2813], ["O", 0.0349, 0.8846, 0.7909], ["O", 0.876, 0.4272, 0.7175], ["O", 0.4723, 0.4224, 0.3844], ["O", 0.8775, 0.103, 0.2643], ["O", 0.9657, 0.8554, 0.6661], ["O", 0.6721, 0.039, 0.3933], ["O", 0.2182, 0.74, 0.2363], ["O", 0.1976, 0.1608, 0.5384], ["Si", 0.53, 0.9017, 0.2899], ["Hf", 0.0258, 0.0344, 0.8187], ["N", 0.5043, 0.2631, 0.2743], ["Hf", 0.3523, 0.0314, 0.748], ["Hf", 0.9895, 0.5019, 0.6578], ["O", 0.0516, 0.2135, 0.4625], ["O", 0.5831, 0.5896, 0.5724], ["Hf", 0.4177, 0.5241, 0.5349], ["O", 0.7423, 0.9134, 0.45], ["Hf", 0.6132, 0.8291, 0.3895], ["O", 0.2977, 0.3819, 0.7039], ["N", 0.9242, 0.2202, 0.3601], ["Si", 0.5741, 0.269, 0.4941], ["O", 0.913, 0.6587, 0.3006], ["O", 0.9356, 0.9527, 0.5052], ["Hf", 0.3306, 0.2188, 0.833], ["O", 0.9784, 0.6641, 0.6706], ["Hf", 0.4964, 0.0304, 0.4033], ["Hf", 0.6501, 0.2757, 0.6212], ["O", 0.4465, 0.7383, 0.4233], ["Si", 0.1933, 0.2717, 0.4383], ["N", 0.1296, 0.696, 0.3409], ["N", 0.6478, 0.2288, 0.5419], ["N", 0.5746, 0.0526, 0.2763], ["Hf", 0.0726, 0.5346, 0.4754], ["O", 0.6671, 0.2142, 0.6996], ["N", 0.2203, 0.6543, 0.6386], ["Hf", 0.7916, 0.557, 0.5325], ["O", 0.855, 0.278, 0.4545], ["O", 0.3703, 0.866, 0.5625], ["Si", 0.8924, 0.7139, 0.6388], ["O", 0.6557, 0.9539, 0.7749], ["O", 0.6379, 0.0715, 0.8827], ["O", 0.1943, 0.6719, 0.5305], ["Si", 0.5591, 0.1756, 0.3029], ["O", 0.9458, 0.0239, 0.3906], ["O", 0.0924, 0.7079, 0.4519], ["O", 0.9464, 0.9363, 0.2874], ["Hf", 0.7505, 0.0913, 0.8266], ["O", 0.4839, 0.834, 0.6533], ["Hf", 0.292, 0.5069, 0.6479], ["O", 0.5949, 0.7064, 0.7757], ["O", 0.3335, 0.6178, 0.7341], ["Hf", 0.8799, 0.9585, 0.6784], ["Hf", 0.3739, 0.5348, 0.4017], ["N", 0.2118, 0.0121, 0.7029], ["Hf", 0.2836, 0.7173, 0.3767], ["N", 0.943, 0.1747, 0.5738], ["Hf", 0.8751, 0.8558, 0.4394], ["N", 0.413, 0.2144, 0.7527], ["O", 0.4511, 0.8695, 0.3456], ["O", 0.086, 0.4116, 0.6695], ["N", 0.3929, 0.4353, 0.2765], ["O", 0.8689, 0.348, 0.6153], ["Hf", 0.8672, 0.1202, 0.4285], ["O", 0.1087, 0.2909, 0.2859], ["N", 0.0458, 0.1302, 0.6746], ["O", 0.2089, 0.1566, 0.3215], ["O", 0.7499, 0.6573, 0.6589], ["O", 0.9599, 0.8059, 0.3845], ["Hf", 0.9648, 0.2291, 0.65], ["O", 0.9078, 0.7076, 0.5775], ["O", 0.4213, 0.1941, 0.5033], ["Si", 0.2973, 0.7133, 0.5795], ["Hf", 0.8568, 0.2838, 0.5334], ["O", 0.7914, 0.2424, 0.787], ["Hf", 0.8201, 0.9838, 0.545], ["O", 0.2131, 0.3486, 0.3851], ["O", 0.162, 0.1703, 0.7778], ["O", 0.6638, 0.9122, 0.3133], ["O", 0.3151, 0.8807, 0.4147], ["O", 0.2426, 0.1711, 0.4393], ["Si", 0.2693, 0.1242, 0.4963], ["O", 0.3001, 0.0234, 0.8224], ["Hf", 0.84, 0.7696, 0.3147], ["N", 0.6284, 0.4262, 0.4897], ["Hf", 0.7584, 0.1201, 0.3163], ["O", 0.9737, 0.482, 0.4025], ["N", 0.7091, 0.2575, 0.3305], ["N", 0.1556, 0.1111, 0.8743], ["Hf", 0.9807, 0.655, 0.3852], ["Hf", 0.3292, 0.7586, 0.7025], ["O", 0.8411, 0.9089, 0.7561], ["H", 0.8409, 0.0224, 0.247], ["H", 0.3, 0.7505, 0.2448], ["H", 0.3012, 0.4009, 0.2645], ["H", 0.5518, 0.3238, 0.2451], ["H", 0.4833, 0.1782, 0.8958], ["H", 0.1568, 0.0988, 0.9132], ["H", 0.6183, 0.0375, 0.9172], ["H", 0.2222, 0.9601, 0.8378]]}, "definitions": "The barrier for holes is the channel's valence edge less the insulator's, and that for electrons is the insulator's conduction edge less the channel's. By our own rule, the glass's valence edge passes over one filled level for every 20 anions, which in oxides usually puts it 0.2 to 0.7 eV under the highest, and with nitrogen can put it further. Its conduction edge passes over up to as many empty levels that are spread over fewer than ten atoms.", "run_times": ["r²SCAN and HSE06 on the channel in our DFT code, 2 runs (3 to 12 atoms): 17 to 235 s each on 16 vCPUs (AMD EPYC, Intel Xeon).", "melt, quench and vibrations of the glass with PET-MAD, 6 runs (99 atoms): 924 to 2,653 s each on 4 vCPUs (AMD EPYC, Intel Xeon).", "r²SCAN relaxation of the glass in our DFT code, 6 runs (99 atoms): 152 to 981 s each on 16 vCPUs (AMD EPYC, Intel Xeon).", "levels of the glass in our DFT code, once with HSE06 and twice with dielectric-dependent PBE0, 6 runs (99 atoms): 371 to 793 s each on 16 vCPUs (AMD EPYC, Intel Xeon).", "melt and quench of the film with PET-MAD, 16 runs (153 atoms): 933 to 1,965 s each on 4 vCPUs (AMD EPYC, Intel Xeon).", "relaxation of the sheet on the film with PET-MAD and D3, 16 runs (189 atoms): 370 to 1,001 s each on 4 vCPUs (AMD EPYC, Intel Xeon).", "r²SCAN+rVV10 relaxation of the stack in our DFT code, 16 runs (189 atoms): 131 to 478 s each on 16 vCPUs (AMD EPYC, Intel Xeon)."]}